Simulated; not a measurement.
{"subject": "β-Ga₂O₃ with Mo on 4.17% of the Ga sites (1.6×10²¹ cm⁻³)", "series": ["Dopants on 4.17% of the Ga sites of β-Ga₂O₃ (1.6×10²¹ cm⁻³)", "Mo on Ga in β-Ga₂O₃"], "host": {"name": "β-Ga₂O₃", "space_group": "C2/m", "conventional_vectors_ang": {"a": [12.256, 0.0, 0.005], "b": [0.0, 3.04, 0.0], "c": [-1.389, 0.0, 5.641]}, "about": "Its lattice was relaxed beforehand in our DFT code, with r²SCAN.", "conduction_edge_at": "Γ", "valence_edge_at": "a point 0.70 Å⁻¹ from Γ"}, "cell": {"about": "One neutral dopant in a periodic cell with the undoped lattice, so the dopants form an ordered array, all of them substitutional, with no pairs, clusters or compensating defects. It doesn't show whether so much can be dissolved, or how much of it would be active in a real sample. In particular, one neutral dopant can't form a negative DX centre by taking another's electron.", "formula": "Ga23O36Mo", "nearest_dopants_apart_ang": 8.7, "vectors_ang": [[4.74, 4.56, 5.643], [-4.74, 4.56, -5.643], [-7.517, 4.56, 5.638]]}, "structure": {"method": "r²SCAN in VASP 6.6.1 (our patched build), on a k-mesh of 3×3×3, through Γ, with our own optimiser. PBEsol first relaxed 9 starts with no symmetry in a cell of 60 atoms: the dopant on each of the 2 distinct sites, and on the best one or two, with its neighbours moved out or in, with a bond broken in either of two ways, and shaken. r²SCAN then relaxed the lowest few there, each with the symmetry that it nearly had, and the best once more with no symmetry and a bond stretched. That search was repeated in a cell of 30 atoms, where free electrons cost more, and its best form, if new, was tried too. A form with less symmetry is taken only if it's lower by about 0.03 eV. In r²SCAN, a dopant whose valence differs from the replaced atom's began with a moment, and unless one is given lost it, or was lower without it. A hybrid's own relaxation, which wasn't run, might trap a carrier that this leaves free.", "known_error": "The search can miss a lower form for a dopant with two or more spare electrons. ", "site": "Ga 4i, beside 6 O", "point_group": "m", "keeps_the_site's_symmetry": true, "dopant's_move_ang": 0.03, "bonds_ang": ["O 2.060", "O 2.070", "O 2.070", "O 2.100", "O 2.134", "O 2.134"], "moment_bohr_magnetons": 3.0, "the_replaced_atom's_bonds_ang": ["O 1.938", "O 1.945", "O 1.945", "O 2.012", "O 2.073", "O 2.073"], "atoms_near_the_dopant_ang": ["Mo 0.000 0.000 0.000", "O 2.017 0.000 0.419", "O -0.406 -1.620 1.223", "O -0.406 1.620 1.223", "O -1.977 0.000 -0.707", "O 0.161 1.604 -1.398", "O 0.161 -1.604 -1.398", "Ga 0.002 3.073 0.026", "Ga 0.002 -3.073 0.026", "Ga -1.738 1.531 -2.076", "Ga -1.738 -1.530 -2.076", "Ga -3.261 0.000 0.645", "Ga 0.107 1.531 2.974", "Ga 0.107 -1.531 2.974", "Ga 2.956 -1.542 0.660", "Ga 2.956 1.542 0.660", "O 1.096 0.000 3.224", "O 2.471 0.000 -2.371", "Ga 1.503 1.533 -2.696", "Ga 1.503 -1.533 -2.696", "O -1.339 0.000 -3.219", "O 1.921 -3.039 0.367", "O 1.922 3.039 0.367", "O -2.739 0.000 2.406", "O -1.906 3.053 -0.670", "O -1.906 -3.053 -0.670"]}, "lattice_strain": {"method": "r²SCAN in VASP 6.6.1 (our patched build): the doped cell's stress, less the undoped cell's and corrected for the plane waves' cutoff and the forces left on its atoms, over the host's stiffness. This is the strain that would free the cell, to first order, averaged over the dopant's orientations. It includes the free carriers' own effect. The bands below are at the undoped lattice, and the gap's further change is the undoped host's under this strain, in r²SCAN.", "known_error": "Against measured lattices, for 17 dopants in Si, Ge, diamond, GaAs, GaSb and two oxides, the median error in the strain over the dopants' density was 0.25 Å³, or 9%, with every sign right, which passed our check. In those oxides, Nb's in SrTiO₃ was 1% too large, and Sn's in In₂O₃ 37% too small. It has no layered host.", "mean_linear_strain_percent": 0.383, "by_axis_percent": {"along a": 0.43, "along b": 0.499, "normal to a and b": 0.219}, "linear_strain_over_the_dopants'_density_ang3": 2.41, "gap's_further_change_eV": -0.089}, "bands": {"method": "Each method is a self-consistent run in VASP 6.6.1 (our patched build) on the structure above, with a Gaussian smearing of 0.08 eV and no spin–orbit coupling. Our own script unfolds its orbitals by projecting them on the host's Bloch states. A doped cell's band edge is where most of the weight of the host's edge state has gone, so the dopant's own states may lie in the gap beyond it. Where the dopant splits degenerate states, an edge or valley is the mean of those that fold onto one k-point of the cell. Changes are from the same cell with no dopant, and an edge's own shift is against the mean potential at the cores of the host's atoms beyond the dopant's neighbours. A share on an atom is that of the weight within all the atoms' spheres. Carriers count as free where over half of their orbital (or 35%, if that gives a whole number of them) lies on the host's few states nearest the edge, or nearly all on its nearest dozen, and the edge itself holds some. Two filled orbitals that share one such state evenly count as one. The plane waves reach 430 eV, with the PAW files Ga_d_GW, Mo_sv and O_GW. The array folds host states near the conduction edge onto each other, and the dopant's self-consistent potential mixes them. The scattering potential is the root-mean-square matrix element between those that first become nearly level, about 1.21 eV from the edge and 0.67 Å⁻¹ apart, times the cell's volume. Where a second band is nearly level at the same wavevector, the mean includes the element with it too, which may be zero by symmetry. In the Born approximation the rate of scattering between them goes as its square. It isn't a mobility, and says nothing of scattering between other states. It's left out where the dopant mixes them strongly with further levels. Levels are from the doped cell's valence edge, and their ranges are over the k-points that were run. The dopant's own are the states with over a quarter of their weight on it, within the energies that were looked at.", "known_error": "Which of a dopant's carriers are bound, and its own levels, weren't checked against measurements, and one dopant in a cell can't be a mixture of charge states. Mo on 6.25% of In₂O₃'s In sites has no free electrons here in HSE06, though measured Mo-doped films have 2 to 5×10²⁰ cm⁻³. In our tests on F in ZnO and Al in Si, a cutoff of 620 eV with finer grids moved the meta-GGAs' change of gap, Fermi level and mass by at most 1%. For Al in 54 atoms of Si, a finer k-mesh moved HSE06's by 3%, 1% and under 1%. The array's shape matters. For 147 dopants in two shapes of cell, scaled to one concentration, r²SCAN's change of gap differed by a median of 0.012 eV (28% of it), and for one in ten by over 0.04 eV, or more than its own size. ", "HSE06, a screened hybrid": {"k_mesh": "2×2×2, shifted off Γ", "spin": "It was started with a moment, and the array's moments are all parallel. An edge's level is the two spins' mean.", "outcome": "It gives no free carriers.", "moment_bohr_magnetons": {"cell": 3.0, "in_the_dopant's_sphere": 2.55, "in_its_neighbours'": 0.09}, "undoped_gap_eV": 4.149, "gap_change_eV": 0.16, "conduction_edge": {"shift_eV": 0.128, "weight_kept_percent": 97, "on_the_dopant_percent": 0.9, "minority_spin_over_majority_eV": 0.021}, "valence_edge": {"shift_eV": -0.032, "weight_kept_percent": 98, "on_the_dopant_percent": 0.1, "minority_spin_over_majority_eV": 0.028}, "gap_between_the_cell's_filled_and_empty_bands_at_the_k_points_run_eV": 1.544, "conduction_band_at_the_level_that_one_electron_for_each_dopant_would_reach": {"slope_over_the_undoped_band's": 0.98, "with_only_the_seven_nearest_put_down_to_the_array": 0.98, "with_the_array's_own_slowing": 0.97, "weight_kept_percent": 97, "on_the_dopant_percent": 0.6, "mostly_in_its_shell": "s", "on_the_replaced_atom_when_undoped_percent": 2.1}, "scattering_potential_for_electrons_eV_ang3": 48.0, "impurity_bands_in_the_gap": [{"spin": "majority", "mean_eV": 2.36, "range_eV": [2.33, 2.39], "filled_percent": 100, "on_the_dopant_percent": 81, "on_its_neighbours_percent": 10, "can_hold_electrons": 1}, {"spin": "majority", "mean_eV": 2.71, "range_eV": [2.64, 2.76], "filled_percent": 100, "on_the_dopant_percent": 78, "on_its_neighbours_percent": 15, "can_hold_electrons": 2}], "dopant's_own_levels": [{"shell": "d", "lies": "in the gap", "spin": "majority", "mean_eV": 2.36, "range_eV": [2.33, 2.39], "filled_percent": 100, "on_the_dopant_percent": 81}, {"shell": "d", "lies": "in the gap", "spin": "majority", "mean_eV": 2.71, "range_eV": [2.67, 2.75], "filled_percent": 100, "on_the_dopant_percent": 78}, {"shell": "d", "lies": "in the conduction band", "spin": "minority", "mean_eV": 6.87, "range_eV": [6.55, 7.16], "filled_percent": 0, "on_the_dopant_percent": 65}, {"shell": "d", "lies": "in the conduction band", "spin": "majority", "mean_eV": 7.76, "range_eV": [7.67, 7.84], "filled_percent": 0, "on_the_dopant_percent": 36}], "energies_looked_at_eV": [-1.1, 7.8], "notes": ["The cell's own gap is narrower than that between these edges, since other states lie between them."]}, "r²SCAN, a meta-GGA": {"k_mesh": "4×4×4, shifted off Γ", "spin": "It was started with a moment, and the array's moments are all parallel. An edge's level is the two spins' mean.", "outcome": "It gives no free carriers.", "moment_bohr_magnetons": {"cell": 3.0, "in_the_dopant's_sphere": 2.51, "in_its_neighbours'": 0.12}, "undoped_gap_eV": 2.964, "gap_change_eV": 0.163, "conduction_edge": {"shift_eV": 0.13, "weight_kept_percent": 95, "on_the_dopant_percent": 1.4, "minority_spin_over_majority_eV": 0.021}, "valence_edge": {"shift_eV": -0.034, "weight_kept_percent": 98, "on_the_dopant_percent": 0.1, "minority_spin_over_majority_eV": 0.021}, "gap_between_the_cell's_filled_and_empty_bands_at_the_k_points_run_eV": 0.349, "conduction_band_at_the_level_that_one_electron_for_each_dopant_would_reach": {"slope_over_the_undoped_band's": 0.98, "with_only_the_seven_nearest_put_down_to_the_array": 0.98, "with_the_array's_own_slowing": 0.97, "weight_kept_percent": 97, "on_the_dopant_percent": 0.7, "mostly_in_its_shell": "s", "on_the_replaced_atom_when_undoped_percent": 2.0}, "scattering_potential_for_electrons_eV_ang3": 47.0, "impurity_bands_in_the_gap": [{"spin": "majority", "mean_eV": 2.33, "range_eV": [2.29, 2.36], "filled_percent": 100, "on_the_dopant_percent": 82, "on_its_neighbours_percent": 9, "can_hold_electrons": 1}, {"spin": "majority", "mean_eV": 2.71, "range_eV": [2.63, 2.77], "filled_percent": 100, "on_the_dopant_percent": 79, "on_its_neighbours_percent": 14, "can_hold_electrons": 2}], "dopant's_own_levels": [{"shell": "d", "lies": "in the gap", "spin": "majority", "mean_eV": 2.33, "range_eV": [2.29, 2.36], "filled_percent": 100, "on_the_dopant_percent": 82}, {"shell": "d", "lies": "in the gap", "spin": "majority", "mean_eV": 2.71, "range_eV": [2.64, 2.77], "filled_percent": 100, "on_the_dopant_percent": 79}, {"shell": "d", "lies": "in the conduction band", "spin": "minority", "mean_eV": 5.54, "range_eV": [5.21, 5.85], "filled_percent": 0, "on_the_dopant_percent": 70}], "energies_looked_at_eV": [-1.2, 6.6], "notes": ["The cell's own gap is narrower than that between these edges, since other states lie between them."]}, "TASK, a meta-GGA made for band gaps": {"k_mesh": "4×4×4, shifted off Γ", "spin": "It was started with a moment, and the array's moments are all parallel. An edge's level is the two spins' mean.", "outcome": "It gives no free carriers.", "moment_bohr_magnetons": {"cell": 3.0, "in_the_dopant's_sphere": 2.64, "in_its_neighbours'": -0.02}, "undoped_gap_eV": 4.058, "gap_change_eV": 0.159, "conduction_edge": {"shift_eV": 0.124, "weight_kept_percent": 96, "on_the_dopant_percent": 0.8, "minority_spin_over_majority_eV": 0.046}, "valence_edge": {"shift_eV": -0.036, "weight_kept_percent": 98, "on_the_dopant_percent": 0.1, "minority_spin_over_majority_eV": 0.013}, "gap_between_the_cell's_filled_and_empty_bands_at_the_k_points_run_eV": 1.251, "conduction_band_at_the_level_that_one_electron_for_each_dopant_would_reach": {"slope_over_the_undoped_band's": 0.98, "with_only_the_seven_nearest_put_down_to_the_array": 0.98, "with_the_array's_own_slowing": 0.96, "weight_kept_percent": 96, "on_the_dopant_percent": 0.8, "mostly_in_its_shell": "d", "on_the_replaced_atom_when_undoped_percent": 2.1}, "scattering_potential_for_electrons_eV_ang3": 50.0, "impurity_bands_in_the_gap": [{"spin": "majority", "mean_eV": 2.52, "range_eV": [2.48, 2.54], "filled_percent": 100, "on_the_dopant_percent": 82, "on_its_neighbours_percent": 10, "can_hold_electrons": 1}, {"spin": "majority", "mean_eV": 2.91, "range_eV": [2.86, 2.94], "filled_percent": 100, "on_the_dopant_percent": 79, "on_its_neighbours_percent": 15, "can_hold_electrons": 2}], "dopant's_own_levels": [{"shell": "d", "lies": "in the gap", "spin": "majority", "mean_eV": 2.52, "range_eV": [2.49, 2.54], "filled_percent": 100, "on_the_dopant_percent": 82}, {"shell": "d", "lies": "in the gap", "spin": "majority", "mean_eV": 2.91, "range_eV": [2.87, 2.94], "filled_percent": 100, "on_the_dopant_percent": 79}, {"shell": "d", "lies": "in the conduction band", "spin": "minority", "mean_eV": 6.47, "range_eV": [6.18, 6.79], "filled_percent": 0, "on_the_dopant_percent": 71}, {"shell": "d", "lies": "in the conduction band", "spin": "majority", "mean_eV": 6.8, "range_eV": [6.46, 7.29], "filled_percent": 0, "on_the_dopant_percent": 49}], "energies_looked_at_eV": [-1.2, 7.7], "notes": ["The cell's own gap is narrower than that between these edges, since other states lie between them."]}, "LAK, a meta-GGA made for gaps and bonding": {"k_mesh": "4×4×4, shifted off Γ", "spin": "It was started with a moment, and the array's moments are all parallel. An edge's level is the two spins' mean.", "outcome": "It gives no free carriers.", "moment_bohr_magnetons": {"cell": 3.0, "in_the_dopant's_sphere": 2.54, "in_its_neighbours'": 0.14}, "undoped_gap_eV": 3.243, "gap_change_eV": 0.164, "conduction_edge": {"shift_eV": 0.131, "weight_kept_percent": 96, "on_the_dopant_percent": 1.0, "minority_spin_over_majority_eV": 0.024}, "valence_edge": {"shift_eV": -0.033, "weight_kept_percent": 98, "on_the_dopant_percent": 0.1, "minority_spin_over_majority_eV": 0.021}, "gap_between_the_cell's_filled_and_empty_bands_at_the_k_points_run_eV": 0.722, "conduction_band_at_the_level_that_one_electron_for_each_dopant_would_reach": {"slope_over_the_undoped_band's": 0.98, "with_only_the_seven_nearest_put_down_to_the_array": 0.98, "with_the_array's_own_slowing": 0.97, "weight_kept_percent": 97, "on_the_dopant_percent": 0.7, "mostly_in_its_shell": "s", "on_the_replaced_atom_when_undoped_percent": 2.1}, "scattering_potential_for_electrons_eV_ang3": 48.0, "impurity_bands_in_the_gap": [{"spin": "majority", "mean_eV": 2.24, "range_eV": [2.2, 2.26], "filled_percent": 100, "on_the_dopant_percent": 82, "on_its_neighbours_percent": 9, "can_hold_electrons": 1}, {"spin": "majority", "mean_eV": 2.62, "range_eV": [2.54, 2.67], "filled_percent": 100, "on_the_dopant_percent": 79, "on_its_neighbours_percent": 15, "can_hold_electrons": 2}], "dopant's_own_levels": [{"shell": "d", "lies": "in the gap", "spin": "majority", "mean_eV": 2.24, "range_eV": [2.21, 2.26], "filled_percent": 100, "on_the_dopant_percent": 82}, {"shell": "d", "lies": "in the gap", "spin": "majority", "mean_eV": 2.62, "range_eV": [2.55, 2.67], "filled_percent": 100, "on_the_dopant_percent": 79}, {"shell": "d", "lies": "in the conduction band", "spin": "minority", "mean_eV": 5.81, "range_eV": [5.47, 6.11], "filled_percent": 0, "on_the_dopant_percent": 71}, {"shell": "d", "lies": "in the conduction band", "spin": "majority", "mean_eV": 6.83, "range_eV": [6.48, 7.5], "filled_percent": 0, "on_the_dopant_percent": 36}], "energies_looked_at_eV": [-1.2, 6.9], "notes": ["The cell's own gap is narrower than that between these edges, since other states lie between them."]}, "agreement": "The methods agree on the number of free carriers. At the undoped lattice the gap widens in HSE06, r²SCAN, TASK and LAK."}, "run_times": ["PBEsol relaxation of a doped cell in VASP, 19 runs (30 to 60 atoms): 86 to 2,227 s each on 8 vCPUs (AMD EPYC, Intel Xeon).", "r²SCAN relaxation of a doped cell in VASP, 9 runs (30 to 60 atoms): 961 to 3,374 s each on 32 vCPUs (AMD EPYC).", "r²SCAN stress of the doped cell in VASP (60 atoms): 2,417 s on 32 vCPUs (AMD EPYC).", "r²SCAN stress of the undoped cell in VASP (60 atoms): 1,383 s on 32 vCPUs (AMD EPYC).", "r²SCAN bands of the doped cell in VASP (60 atoms): 1,704 s on 32 vCPUs (AMD EPYC).", "r²SCAN bands of the undoped cell in VASP (60 atoms): 1,016 s on 32 vCPUs (AMD EPYC).", "TASK bands of the doped cell in VASP (60 atoms): 2,107 s on 32 vCPUs (AMD EPYC).", "TASK bands of the undoped cell in VASP (60 atoms): 1,125 s on 32 vCPUs (AMD EPYC).", "LAK bands of the doped cell in VASP (60 atoms): 1,418 s on 32 vCPUs (AMD EPYC).", "LAK bands of the undoped cell in VASP (60 atoms): 1,066 s on 32 vCPUs (AMD EPYC).", "HSE06 bands of the doped cell in VASP (60 atoms): 13,380 s on 32 vCPUs (AMD EPYC).", "HSE06 bands of the undoped cell in VASP (60 atoms): 4,177 s on 32 vCPUs (AMD EPYC)."]}